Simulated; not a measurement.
{"formula": "MgGaON", "space_group": "Pca2_1", "property": "lattice thermal conductivity", "of": {"temperature_K": 300}, "method": {"name": "the phonons' Boltzmann equation with three-phonon, four-phonon and isotope scattering, and wave-like tunnelling between branches, on forces from r²SCAN", "program": "The DFT code, phono3py 4.13 and FourPhonon 1.3, with our own scripts for the force constants", "known_error": "In our test of r²SCAN near 300 K on 44 crystals that are bonded in three dimensions, it lay typically 13% above single crystals' measured values and 50% above polycrystals', and one in ten was off by a factor of 2."}, "notes": ["The crystal is taken as perfectly ordered, and any mixing of its elements on one kind of site, as in a solid solution, would usually lower the conductivity, and greatly if their masses differ widely.", "The conductivity is a mean over directions, for the perfect lattice as it is at 0 K, whether or not that survives to this temperature.", "The force constants were fitted to the forces in 86 randomly displaced supercells, with Born charges found by perturbation theory with r²SCAN.", "The strongest bonds set the cubic forces' share, which says little of a loosely held atom.", "The carriers' medians are weighted by the heat that each mode carries, and that of the free path needn't be the product of the other two. These medians follow whichever modes still carry the heat, so more scattering can raise them.", "Branches are counted from the lowest at each wavevector.", "The phonons' mesh has 441 wavevectors, and a listed mode's share of the heat is that of all its equivalent wavevectors together. The modes nearest Γ also stand for the longer waves that the mesh misses, so their shares, and those of the lowest frequencies, depend on the mesh.", "The grains' walls are taken to scatter every phonon. The values by axis within one grain have the bulk crystal's tunnelling.", "Wavevectors q are in the reciprocal axes of the conventional cell.", "The remaining notes are on the crystal's structure and ground state.", "The gap in r²SCAN is typically 20 to 30% too narrow, by our tests."], "values": {"conductivity_W_per_m_K": 54, "conductivity_by_axis_W_per_m_K": {"a": 55, "b": 41, "c": 65}, "isotopically_pure_conductivity_W_per_m_K": 57, "conductivity_in_100_nm_grains_W_per_m_K": 23, "conductivity_by_axis_within_one_100_nm_grain_W_per_m_K": {"a": 22, "b": 16, "c": 30}, "frequency_below_which_heat_is_carried_in_100_nm_grains_cm-1": {"50%": 141, "90%": 277}, "percent_of_heat_by_the_lowest_three_branches_in_100_nm_grains": 50, "lattice_thermal_diffusivity_mm2_per_s": 21, "isochoric_heat_capacity_MJ_per_m3_K": 2.55, "heat_carriers": {"median_free_path_nm": 180, "median_speed_km_per_s": 3.7, "median_lifetime_ps": 42, "percent_of_heat_capacity_that_carries_half_the_heat": 1.5}, "frequency_below_which_heat_is_carried_cm-1": {"50%": 91, "90%": 224}, "percent_of_heat_by_frequency_cm-1": {"0 to 100": 55, "100 to 150": 22, "150 to 200": 9, "200 to 250": 7, "250 to 300": 4, "over 300": 3}, "percent_of_heat_by_branch": {"1": 28, "2": 26, "3": 21, "4": 4, "5": 2, "6": 1, "7 to 48": 19}, "modes_that_carry_the_most_heat": [{"branch": 3, "at": "q = (1/7, 0, 0)", "equivalent_wavevectors": 2, "frequency_cm-1": 66, "speed_km_per_s": 7.5, "lifetime_ps": 120, "percent_of_heat": 2.6}, {"branch": 3, "at": "q = (0, 1/7, 0)", "equivalent_wavevectors": 2, "frequency_cm-1": 54, "speed_km_per_s": 7.2, "lifetime_ps": 140, "percent_of_heat": 2.4}, {"branch": 3, "at": "q = (0, 1/7, 1/9)", "equivalent_wavevectors": 4, "frequency_cm-1": 74, "speed_km_per_s": 6.9, "lifetime_ps": 75, "percent_of_heat": 2.0}, {"branch": 1, "at": "q = (1/7, 1/7, 1/9)", "equivalent_wavevectors": 8, "frequency_cm-1": 53, "speed_km_per_s": 4.0, "lifetime_ps": 120, "percent_of_heat": 2.0}, {"branch": 3, "at": "q = (1/7, 1/7, 1/9)", "equivalent_wavevectors": 8, "frequency_cm-1": 97, "speed_km_per_s": 6.6, "lifetime_ps": 42, "percent_of_heat": 1.9}, {"branch": 3, "at": "q = (1/7, 0, 1/9)", "equivalent_wavevectors": 4, "frequency_cm-1": 84, "speed_km_per_s": 7.3, "lifetime_ps": 58, "percent_of_heat": 1.9}, {"branch": 3, "at": "q = (0, 0, 1/9)", "equivalent_wavevectors": 2, "frequency_cm-1": 59, "speed_km_per_s": 8.1, "lifetime_ps": 92, "percent_of_heat": 1.9}, {"branch": 2, "at": "q = (1/7, 1/7, 1/9)", "equivalent_wavevectors": 8, "frequency_cm-1": 55, "speed_km_per_s": 4.0, "lifetime_ps": 94, "percent_of_heat": 1.6}], "heat_capacity_weighted_anharmonic_linewidth_percent_of_frequency": 0.43, "cubic_forces_at_classical_thermal_displacements_percent_of_harmonic": 16, "four_phonon_percent_of_heat_carrying_phonons_scattering": 3, "tunnelling_percent_of_conductivity": 0}, "structure": {"cell": {"a": 5.605, "b": 6.443, "c": 5.193}, "sites": [["Mg", "4a", 0.0857, 0.1283, 0], ["Ga", "4a", 0.0879, 0.6137, 0.007], ["O", "4a", 0.0744, 0.131, 0.6138], ["N", "4a", 0.0921, 0.6186, 0.6375]], "relaxed_in": "r²SCAN", "starting_structure": "a calculated one from the Open Quantum Materials Database"}, "ground_state": {"method": "r²SCAN", "program": "dft", "energy_above_hull_meV_per_atom": 131, "magnetic_order": "none"}, "notes_on_the_results": {"notes": ["The conductivity would be 3% higher without four-phonon scattering, and 2% lower in the relaxation-time approximation.", "Our own correction for the longest sound waves, which phono3py's mesh samples poorly, gives 13% of the conductivity.", "By the fitted force constants, the lowest optical mode at Γ is 139 cm⁻¹, moving the atoms mostly along b, with 61% of its kinetic energy on Ga, 20% on Mg and 11% on O; and the lowest mode of the waves that double the cell, at q = (0, 1/2, 0), is 83 cm⁻¹, moving the atoms mostly along a, with 77% of its kinetic energy on Ga and 13% on N.", "A separate calculation of its harmonic spectrum, by frozen waves, found no imaginary mode at its own wavevectors."]}, "run_times": {"this_property": ["Drawing of randomly displaced supercells: 2 s on 4 vCPUs (Intel Xeon).", "r²SCAN single point, 62 runs: from 8 s to 34 s (both of those: 80 atoms, 4 k-points) on 16 vCPUs (AMD EPYC), summing to 13 min.", "r²SCAN single point, 28 runs: from 13 s (48 atoms, 4 k-points) to 33 s (48 atoms, 6 k-points) on 4 vCPUs (AMD EPYC), summing to 9.8 min.", "r²SCAN DFPT permittivity and Born charges with their ground state (16 atoms, 96 k-points, further k-points of its own for the field's response): 32 s on 16 vCPUs (AMD EPYC).", "phono3py and FourPhonon, phonon Boltzmann transport with three-phonon scattering and randomly sampled four-phonon processes, after a fit of force constants to given forces (16 atoms, 441 three-phonon q-points): 4.4 min on 16 vCPUs (AMD EPYC).", "Together these used 5.5 vCPU-hours."]}}